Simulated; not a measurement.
{"formula": "HgMnTc2O8", "space_group": "P-3m1", "property": "magnetic ground state among collinear orders", "method": {"name": "r²SCAN+U+rVV10 (U = 1.7 eV on Mn)", "program": "dft", "known_error": "On oxides and halides with a U in our tests, it told rightly whether a magnet has a net moment or is an antiferromagnet in 158 of 184, missed measured ordered moments by 0.3 μB on average, and gave an order to 10 of 11 that really have none. Its competing phases and elements may have used any of our builds. Put on one zero, their energies agreed within 0.13 meV per atom in nine of ten, but about one magnetic run in fifty ended in another state."}, "notes": ["The moments are spins alone, and a site's is that within a sphere whose radius is about 0.4 of its atom's shortest bond.", "The values with spin–orbit coupling rest on a further run, with no atom moved and the spins started along c. All the others leave it out.", "In our tests on oxides, the gap in r²SCAN with a U missed measured ones by 0.5 eV on average, and was about as often too wide as too narrow.", "The nearest spins form triangles, whose three spins can't all be opposed. So a non-collinear order, which this search leaves out, may be lower."], "caution": "Some of these results are doubtful; see the notes after them.", "values": {"magnetic_order": "antiferromagnetic", "kind_of_order_is_decided_in_this_method": true, "net_moment_μB_per_formula_unit": 0.0, "site_moments_μB": {"Mn": [4.14, -4.14]}, "with_spin_orbit": {"sizes_of_spin_moments_μB": {"Mn": 4.14}}, "without_it_on_the_same_k_points": {"sizes_of_spin_moments_μB": {"Mn": 4.14}}, "list_of_orders": [{"order": "the ground state's order (spins opposed in 2/3 of the Mn–Mn pairs at 5.84 Å and all at 7.45 Å)", "energy_meV_per_magnetic_atom": -5.7}, {"order": "spins opposed in 2/3 of the Mn–Mn pairs at 5.84 Å and none at 7.45 Å", "energy_meV_per_magnetic_atom": -5.6}, {"order": "spins opposed in none of the Mn–Mn pairs at 5.84 Å and all at 7.45 Å", "energy_meV_per_magnetic_atom": 0.0}, {"order": "parallel spins", "energy_meV_per_magnetic_atom": 0}]}, "structure": {"cell": {"a": 5.834, "c": 7.45}, "sites": [["Hg", "1a", 0, 0, 0], ["Mn", "1b", 0, 0, 0.5], ["Tc", "2d", "1/3", "2/3", 0.2633], ["O", "2d", "1/3", "2/3", 0.0366], ["O", "6i", 0.1716, 0.8284, 0.3381]], "relaxed_in": "r²SCAN+U+rVV10 (U = 1.7 eV on Mn)", "starting_structure": "a calculated one from the Alexandria database"}, "ground_state": {"method": "r²SCAN+U+rVV10", "program": "dft", "energy_above_hull_meV_per_atom": 55}, "notes_on_the_results": {"notes": ["By their coarse meshes of k-points, the list's energies can be several meV off.", "The crystal's strongest bonds, judged by their lengths, formed layers before its relaxation, and now form a three-dimensional network.", "Spins are opposed in 2/3 of the Mn–Mn pairs at 5.83 Å and in all at 7.45 Å. The spins form alternating (011) layers, 4.2 Å apart.", "This is the lowest state found from eight collinear starts. The list's distances and energies, per Mn, are from rougher runs with fewer k-points, on the structure relaxed from parallel spins. With the two compared states relaxed and with the full k-points, this state lies 5.7 meV per Mn below parallel spins."]}}